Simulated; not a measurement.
{"formula": "Sc3Ga2", "space_group": "I4/mcm", "property": "Bader charges", "method": {"name": "r²SCAN, with Bader's analysis of the density", "program": "our DFT code", "known_error": "In our tests on over 100 crystals, our DFT code's and VASP's mean charges of an element differed by 0.01 e in the median, and by about 0.3 e at most, in perchlorates, where our DFT code's match a calculation with all the electrons."}, "notes": ["Sites are numbered by element in the order of the structure's list, and are given only where an element's atoms differ by 0.05 e or more.", "A Bader charge is not an oxidation state: in a salt it's usually smaller, and in an alloy it also counts how the atoms share the space.", "Our own script averages the atoms' charges, and gives any maximum of the density on a bond between two like atoms of a non-metal or metalloid to those atoms.", "Electrons between the atoms, as in an electride, count as an atom's unless the density has a maximum there."], "caution": "The crystal's structure or ground state is in some doubt; see the notes after the results.", "values": {"mean_charges_e": {"Sc": 1.42, "Ga": -2.13}, "charges_of_unlike_sites_e": {"Sc1": 1.34, "Sc2": 1.42, "Sc3": 1.44, "Ga1": -2.05, "Ga2": -2.15, "Ga3": -2.44, "Ga4": -1.98}, "mean_basin_volumes_Å3": {"Sc": 13.0, "Ga": 31.3}}, "structure": {"cell": {"a": 10.812, "c": 13.909}, "sites": [["Sc", "8g", 0, 0.5, 0.147], ["Sc", "8h", 0.1694, 0.6694, 0], ["Sc", "32m", 0.0664, 0.2037, 0.136], ["Ga", "4a", 0, 0, 0.25], ["Ga", "4c", 0, 0, 0], ["Ga", "8h", 0.3819, 0.8819, 0], ["Ga", "16l", 0.1769, 0.6769, 0.1997]], "relaxed_in": "r²SCAN", "starting_structure": "a measured one from the Crystallography Open Database"}, "ground_state": {"method": "r²SCAN", "program": "our DFT code", "energy_above_hull_meV_per_atom": 0, "magnetic_order": "ferromagnetic", "kind_of_order_is_decided_in_this_method": false}, "notes_on_the_results": {"notes": ["The remaining notes are on the crystal's structure and ground state.", "The magnetic order is undecided, since a rougher run with opposed spins, which are slight within the atomic spheres, ended near or below parallel spins and wasn't followed up. DFT often gives a metal weak moments that the real one lacks, so this one's may not be real."]}, "run_times": {"this_property": ["Our DFT code, r²SCAN single point with Bader charges (40 atoms, 5×5×5 k-mesh, spin-polarised): 2.2 min on 16 vCPUs (AMD EPYC)."]}}